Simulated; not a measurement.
{"title": "HF breaking the Si–N back bond (to *N) of (*N)₂(*NH)SiF, with H₂O as the proton's relay, on amorphous Si₃N₄ with 4.3 NH₂ and 4.3 NH per nm², at site 2", "sort": "cleavage of a back bond", "process": "chemical etching, by neutral molecules or atoms in a vacuum, with no ions, light or solvent", "equation": "(*N)₂(*NH)SiF + HF(g) + H₂O(g) → (*N)(*NH)SiF₂ + *NH + H₂O(g)", "notation": "A star marks an atom that is bound to the rest of the solid, a dot a dangling bond, and (g) one molecule or atom in the gas.", "surface": "amorphous Si₃N₄ with 4.3 NH₂ and 4.3 NH per nm². On the reacting Si atom, F took the place of NH₂. The values are those of this slab's site 2 alone, and a glass's other sites can differ widely, even with the same formula.", "molecules": ["HF, hydrogen fluoride", "H₂O, water"], "series": [{"series": "A molecule breaks one of a surface atom's bonds (the etchant: HF; the surface: amorphous Si₃N₄ with 4.3 NH₂ and 4.3 NH per nm²; the site: 2; the bond: to *N (a back bond); the atom's end groups: F; the atom's bonds to the solid: 3)", "what_changes": "the proton's relay", "here": "H₂O"}, {"series": "A molecule breaks one of a surface atom's bonds (the etchant: HF; the proton's relay: H₂O; the surface: amorphous Si₃N₄ with 4.3 NH₂ and 4.3 NH per nm²; the site: 2; the atom's end groups: F; the atom's bonds to the solid: 3; the kind of bond: one to the solid)", "what_changes": "the bond", "here": "to *N (a back bond)"}, {"series": "A molecule breaks one of a surface atom's bonds (the etchant: HF; the proton's relay: H₂O; the surface: amorphous Si₃N₄ with 4.3 NH₂ and 4.3 NH per nm²; the site: 2; the bond: to *N (a back bond); the atom's bonds to the solid: 3)", "what_changes": "the atom's end groups", "here": "F"}, {"series": "A molecule breaks one of a surface atom's bonds (the etchant: HF; the proton's relay: H₂O; the atom's end groups: F; the atom's bonds to the solid: 3; the kind of bond: one to the solid)", "what_changes": "the surface and its site, and where an atom has unlike bonds the one that breaks", "here": "amorphous Si₃N₄ with 4.3 NH₂ and 4.3 NH per nm²; site 2; (*N)₂(*NH)SiF; bond to *N (a back bond)"}, {"series": "A molecule breaks one of a surface atom's bonds (the etchant: HF; the proton's relay: H₂O; the surface: amorphous Si₃N₄ with 4.3 NH₂ and 4.3 NH per nm²; the site: 2; the atom's end groups at first: F; the kind of bond: one to the solid; the earlier steps' gas: HF)", "what_changes": "the number of earlier steps on that atom, and where an atom has unlike bonds the one that breaks", "here": "0, (*N)₂(*NH)SiF, bond to *N (a back bond)"}], "method": {"slab": "The slab was cut from a glass that learned NEP potentials quenched from the melt, and that r²SCAN+rVV10 relaxed to zero stress. Its lower part is held, and the cut bonds there are capped with H. The learned PET-MAD-S 1.6 annealed both the glass and the slab's top, and r²SCAN+rVV10 then chose among several forms. For this record DFT relaxed all but the 39 held atoms of the slab's 103 (Si₃₁N₄₅H₂₆F), in a periodic cell of 10.73 by 10.87 Å at 87° (1.16 nm²) that is 22.5 Å high. The cell's sides and the held atoms' places were set beforehand, with our DFT code, another plane-wave PAW code.", "dft": "Plane-wave PAW DFT in VASP 6.6.1, with a cutoff of 500 eV, the Γ point alone, Gaussian smearing of 0.01 eV and a dipole correction. Each gas is one molecule in a box, at the same cutoff. The PAW datasets are VASP's F_GW_new, H_GW, N_GW_new, O_GW_new and Si, whose projectors are applied in real space on slabs. Structures were converged on r²SCAN+rVV10's own forces, to 0.03 eV/Å unless a doubt says otherwise, by our optimiser, in which a learned potential only chooses the next point. Each energy is then a single point from a fresh start, with its total moment held at a whole number. Where a closed shell on a slab had orbitals that polarise easily, or a narrow gap, a start with opposed moments was tried too, and a triplet if that won, if the gap was narrow or, in r²SCAN+rVV10, if one atom had filled and empty levels close together. A molecule with a small gap was tried at other total moments. Other methods began from r²SCAN+rVV10's moments, and on a slab kept an open shell's total. The lowest state is given, and that search can miss a lower one. The values in HSE06-D3(BJ), rev-vdW-DF2 and RPBE are such single points on r²SCAN+rVV10's structures, and not those methods' own minima or saddles. RPBE has no dispersion term, so can put a state that dispersion binds, as it does a large adsorbed molecule, far too high. Short launches in RPBE start each run, seed its spins, and print the charges of r²SCAN+rVV10's orbitals, which they then hold still. Their energies and forces, of which VASP can warn, aren't used. HSE06's exact exchange is on VASP's coarser grid (PRECFOCK = Fast), which by an estimate puts about 1% of such cases off by 0.02 to 0.05 eV, or over 10% of a small value.", "search": "Paths were searched with the potential PET-MAD (PET-MAD-S 1.6, learned from r²SCAN without spin), with D3(BJ) added. From 2 choices of reacting atoms it relaxed 173 poses with the bonds half made, tried to climb from 23 of them to saddles, and drove the bonds from 16 other starts, and found 26 paths, repeats included. 5 of the lowest paths were then tried in DFT. The record gives one that runs downhill from the gas if there is one, and otherwise the lowest, preferring those without side reactions. Each saddle has a negative curvature in DFT, and was followed down on both sides. A lower path, or another reaction altogether, may exist. Any barrier between the gas and the path's start wasn't searched for in DFT. Beside those counts, a second search from 35 new starts, with another learned potential, offered DFT no further path. The lowest product was also sought by a second search, from new starts. Adsorbed forms were then sought again, by 350 relaxations on PET-MAD, this time also keeping those in which a proton passes to a base. Some began on the nearby NH₂ groups, which was only tried for hydrogen halides. DFT relaxed 2 of the new forms. DFT also relaxed an adsorbed form that an earlier search had met on this surface, for this step or another. That gave the adsorbed complex.", "zero_point_terms": "They are harmonic, from the vibrations of 13 atoms at and around the reacting bonds, with all the others held. DFT's are from central differences of 0.03 Å, which soften the turning of an X–H, so that a free H₂'s or HF's reads up to about 200i cm⁻¹. "}, "known_errors": ["Where 17 saddles from the same search were set against experiments, mostly for small molecules on silicon and metals, r²SCAN+rVV10's energy from the gas was off by 0.38 eV on average (70% of their mean size), and too low in 16. Against seven measured activation energies of eliminations from silanes, halodisilanes and germanes in the gas, r²SCAN+rVV10 with zero-point terms was off by 0.18 eV on average (8%), and missed our mark on the changes between like reactions (0.28 eV off, or about 100% of their mean size). On those molecules ωB97M-V (7%) and CCSD(T) (5%) met our marks. The highest step of one atom's removal didn't predict the measured activation energies of eight whole etches of Si and SiO₂, and missed our mark. Three of those, all by halogens or their atoms, had a stage for which no path to a stable product was found, and the other five were off by 0.8 eV on average (about 80%). These checks, and any counts of repeated searches, are from calculations in our DFT code, another code. The quickest 26 of 28 steps that were searched afresh in both codes had the same sort of outcome, though in one a search found only a part of the path. Their r²SCAN+rVV10 barriers and other energies differed by a mean 0.018 eV (under 2%), and by at most 0.05 eV but for two reaction energies (0.13 and 0.28 eV), whose searches probably found different products. The other 2 weren't compared.", "In a random 44 steps with a whole barrier, a harder search from another seed moved that by a mean 0.04 eV (3%), and lowered no highest saddle by over 0.05 eV, but in two it found only a barrier 0.3 or 0.5 eV (5 or 48%) higher. Of eight with a partial or stray path, it lowered one by 1.05 eV (75% of those barriers' mean). Of 11 with no barrier, it gave a saddle in one. ", "Energies are electronic ones, extrapolated to no smearing, with no zero-point, thermal or entropy terms and no spin–orbit coupling. They hold for this slab and coverage, and the slab's size wasn't varied for this case.", "A lower adsorbed form may still lie nearby. "], "doubts": ["This is one patch of 1.2 nm² of one glass, whose sites differ from each other and from other patches'. Its top has tetrahedra that share an edge, which may be unusually reactive.", "Some of these results are doubtful; see the notes after them."], "reacting_bonds": {"mechanism_searched": "The reacting Si atom gains F, and the N atom from which it parts gains H. The proton goes by way of H₂O, which takes it and gives up one of its own.", "site_and_mechanism": "by a relay", "bonds_to_form": ["Si62–F104", "O106–H105", "N56–H107"], "bonds_to_break": ["F104–H105", "O106–H107", "Si62–N56"]}, "outcome": "Two saddles were found on the path.", "values": [{"quantity": "barrier"}, {"quantity": "saddle's energy from the gas"}, {"quantity": "reverse barrier"}, {"quantity": "adsorption energy", "definition": "The energy of the adsorbed complex less that of the reactants apart. It's negative where the gas binds, before it reacts. Only places near the reacting sites were searched.", "eV": {"r²SCAN+rVV10": -1.66, "HSE06-D3(BJ)": -1.6, "rev-vdW-DF2": -1.59, "RPBE": -0.93}}, {"quantity": "reaction energy", "definition": "The energy of the products apart less that of the reactants apart. It's negative where the step releases energy. The surface after was relaxed from this path's end, and may not be in its lowest form.", "eV": {"r²SCAN+rVV10": -1.28, "HSE06-D3(BJ)": -1.21, "rev-vdW-DF2": -0.99, "RPBE": -0.58}}, {"quantity": "reaction energy to the lowest product found", "definition": "The same equation's energy, to the lowest product of a separate search over sites and conformers, which a learned potential proposed and DFT relaxed. No path to that product was calculated. This case's series take this value. Its route or site: by a relay. In it N48 is bonded to H107, Si31 and Si61; Si62 is bonded to F103, F104, N56 and N68; F104 is bonded to Si62; H107 is bonded to N48.", "eV": {"r²SCAN+rVV10": -2.26, "HSE06-D3(BJ)": -2.11, "rev-vdW-DF2": -1.9, "RPBE": -1.71}, "agreement": "The slab's 3 methods with dispersion agree on the sign, and span 0.36 eV, or 16% of r²SCAN+rVV10's value. RPBE, without dispersion, has the same sign as r²SCAN+rVV10."}, {"quantity": "reaction energy before anything leaves", "definition": "The energy of the path's end less that of the reactants apart.", "eV": {"r²SCAN+rVV10": -1.86, "HSE06-D3(BJ)": -1.76, "rev-vdW-DF2": -1.52, "RPBE": -0.81}}, {"quantity": "desorption energy of what leaves", "definition": "The energy of the products apart less that of the path's end. It includes the surface's relaxation afterwards, and no barrier to it was searched for. In r²SCAN+rVV10 its surface after the step lies 0.98 eV above the lowest product found, so a better way to the gas may need up to that much less.", "eV": {"r²SCAN+rVV10": 0.58, "HSE06-D3(BJ)": 0.54, "rev-vdW-DF2": 0.53, "RPBE": 0.23}}], "states": {"about": "All of these are r²SCAN+rVV10's, unless a key names another method. An atom's number is its place in the cell, and a bonded neighbour is any atom within about 1.3 times the sum of the covalent radii, which at a saddle can be a mere contact. Energies count from the surface before the step, with any arriving gas far away. An imaginary wavenumber is from DFT's curvature along a direction that the optimiser's model gave, so its size is roughly a lower limit. Stiff vibrations are the harmonic ones above 1300 cm⁻¹, of the atoms around the reacting bonds alone. A slab's gap and edges are those of the whole thin slab at its k-points, surface states and underside included, so they aren't the material's own. Where a molecule has no bound empty level, its LUMO is a state of its box. The dipole is the whole cell's, and is positive where its positive end is on top. Bader's charges are from VASP's smooth valence density, in basins that critic2 found, and in tests lay up to 0.23 e from those of our DFT code (about 6% of Si's, and 10% of H's). ", "in_order": [{"state": "the surface before the step", "is": "a minimum", "lengths_Å": {"Si62–N56": 1.78}, "stiff_vibrations_per_cm": [3567], "bonded_neighbours_Å": {"N56": "Si60 1.71, Si51 1.72, Si62 1.78", "Si62": "F103 1.61, N68 1.70, N56 1.78, N48 1.82"}, "bader_charges_e": {"N56": -2.31, "Si62": 3.11}, "gap_eV": {"r²SCAN+rVV10": 3.86, "HSE06-D3(BJ)": 4.58}, "band_edges_from_the_vacuum_eV": {"r²SCAN+rVV10": {"highest_filled": -4.75, "lowest_empty": -0.89}, "HSE06-D3(BJ)": {"highest_filled": -5.38, "lowest_empty": -0.8}}, "dipole_e_Å": 0.33}, {"state": "the first arriving gas", "is": "a molecule of HF", "lengths_Å": {"F104–H105": 0.92}, "stiff_vibrations_per_cm": [4055], "bonded_neighbours_Å": {"F104": "H105 0.92", "H105": "F104 0.92"}, "bader_charges_e": {"F104": -0.77, "H105": 0.77}, "homo_lumo_gap_eV": {"r²SCAN+rVV10": 9.72, "HSE06-D3(BJ)": 10.73}}, {"state": "the second arriving gas", "is": "a molecule of H₂O", "lengths_Å": {"O106–H107": 0.96}, "stiff_vibrations_per_cm": [1629, 3778, 3882], "bonded_neighbours_Å": {"O106": "H107 0.96, H108 0.96", "H107": "O106 0.96"}, "bader_charges_e": {"O106": -1.25, "H107": 0.62}, "homo_lumo_gap_eV": {"r²SCAN+rVV10": 7.19, "HSE06-D3(BJ)": 7.95}}, {"state": "the adsorbed complex", "is": "a minimum off the path, the lowest that was found with the gas whole, which may lie at another site", "energy_eV": -1.66, "lengths_Å": {"O106–H105": 1.34, "F104–H105": 1.04, "O106–H107": 1.0, "H107–N72": 1.75, "H108–N100": 1.87}, "stiff_vibrations_per_cm": [1361, 1707, 1979, 3085, 3298, 3375], "bonded_neighbours_Å": {"N72": "H90 1.01, Si69 1.76, Si59 1.78", "N100": "H101 1.01, H102 1.02, Si71 1.74", "F104": "H105 1.04", "H105": "F104 1.04", "O106": "H108 0.99, H107 1.00", "H107": "O106 1.00", "H108": "O106 0.99"}, "bader_charges_e": {"N72": -1.93, "N100": -1.64, "F104": -0.82, "H105": 0.74, "O106": -1.31, "H107": 0.65, "H108": 0.65, "sum over the atoms from the gas": -0.09}, "gap_eV": {"r²SCAN+rVV10": 3.94, "HSE06-D3(BJ)": 4.76}, "dipole_e_Å": -0.11}, {"state": "the path's start", "is": "a minimum", "energy_eV": -1.42, "lengths_Å": {"Si62–F104": 3.84, "O106–H105": 1.47, "N56–H107": 3.02, "F104–H105": 0.99, "O106–H107": 1.0, "Si62–N56": 1.79}}, {"state": "saddle 1", "is": "a saddle", "energy_eV": 0.05, "lengths_Å": {"Si62–F104": 1.91, "O106–H105": 1.05, "N56–H107": 1.53, "F104–H105": 1.39, "O106–H107": 1.1, "Si62–N56": 1.9}, "angles_deg": {"H105–F104–Si62": 107, "N56–Si62–F104": 89, "F104–H105–O106": 148, "H107–O106–H105": 91, "O106–H107–N56": 164, "Si62–N56–H107": 97}, "imaginary_wavenumber_per_cm": 416, "stiff_vibrations_per_cm": [1342, 1468, 1600, 1834, 2540, 3566, 3636], "bonded_neighbours_Å": {"N56": "Si60 1.75, Si51 1.76, Si62 1.90", "Si62": "F103 1.64, F104 1.91, N68 1.70, N56 1.90, N48 1.97", "F104": "Si62 1.91", "H105": "O106 1.05", "O106": "H108 0.97, H105 1.05, H107 1.10", "H107": "O106 1.10"}, "bader_charges_e": {"N56": -2.22, "Si62": 3.11, "F104": -0.83, "H105": 0.72, "O106": -1.31, "H107": 0.62}, "gap_eV": {"r²SCAN+rVV10": 3.78, "HSE06-D3(BJ)": 4.41}, "dipole_e_Å": 0.42}, {"state": "intermediate 1", "is": "a minimum", "energy_eV": -0.48, "lengths_Å": {"Si62–F104": 1.7, "O106–H105": 0.96, "N56–H107": 1.05, "F104–H105": 2.19, "O106–H107": 1.99, "Si62–N56": 2.07}}, {"state": "saddle 2", "is": "a saddle", "energy_eV": -0.48, "lengths_Å": {"Si62–F104": 1.69, "O106–H105": 0.96, "N56–H107": 1.05, "F104–H105": 2.27, "O106–H107": 1.99, "Si62–N56": 2.1}, "angles_deg": {"H105–F104–Si62": 109, "N56–Si62–F104": 86, "F104–H105–O106": 117, "H107–O106–H105": 92, "O106–H107–N56": 160, "Si62–N56–H107": 91}, "stiff_vibrations_per_cm": [1605, 3057, 3535, 3566, 3798], "bonded_neighbours_Å": {"N56": "H107 1.05, Si60 1.79, Si51 1.80, Si62 2.10", "Si62": "F103 1.66, F104 1.69, N68 1.70, N48 1.95, N56 2.10", "F104": "Si62 1.69", "H105": "O106 0.96", "O106": "H105 0.96, H108 0.98", "H107": "N56 1.05"}, "bader_charges_e": {"N56": -2.05, "Si62": 3.11, "F104": -0.86, "H105": 0.66, "O106": -1.31, "H107": 0.52}, "gap_eV": {"r²SCAN+rVV10": 3.92, "HSE06-D3(BJ)": 4.62}, "dipole_e_Å": 0.2}, {"state": "the path's end", "is": "a minimum", "energy_eV": -1.86, "lengths_Å": {"Si62–F104": 1.67, "O106–H105": 0.96, "N56–H107": 1.02, "F104–H105": 2.28, "O106–H107": 3.11, "Si62–N56": 3.11}, "stiff_vibrations_per_cm": [1633, 3451, 3517, 3588, 3782], "bonded_neighbours_Å": {"N56": "H107 1.02, Si60 1.67, Si51 1.69", "Si62": "F104 1.67, F103 1.69, N68 1.72, N91 1.83, N48 1.86", "F104": "Si62 1.67", "H105": "O106 0.96", "O106": "H105 0.96, H108 0.97", "H107": "N56 1.02"}, "bader_charges_e": {"N56": -2.02, "Si62": 3.18, "F104": -0.86, "H105": 0.65, "O106": -1.31, "H107": 0.48}, "gap_eV": {"r²SCAN+rVV10": 4.0, "HSE06-D3(BJ)": 4.7}, "dipole_e_Å": 0.08, "other_bonds_since_the_reactants": "Si62–N91 formed"}, {"state": "the surface after the step", "is": "a minimum", "lengths_Å": {"Si62–F104": 1.66, "N56–H107": 1.02, "Si62–N56": 3.13}, "stiff_vibrations_per_cm": [3442, 3516], "bonded_neighbours_Å": {"N56": "H107 1.02, Si60 1.67, Si51 1.69", "Si62": "F104 1.66, F103 1.69, N68 1.73, N91 1.83, N48 1.86", "F104": "Si62 1.66", "H107": "N56 1.02"}, "bader_charges_e": {"N56": -2.02, "Si62": 3.18, "F104": -0.86, "H107": 0.48}, "gap_eV": {"r²SCAN+rVV10": 3.95, "HSE06-D3(BJ)": 4.55}, "band_edges_from_the_vacuum_eV": {"r²SCAN+rVV10": {"highest_filled": -4.74, "lowest_empty": -0.79}, "HSE06-D3(BJ)": {"highest_filled": -5.39, "lowest_empty": -0.85}}, "dipole_e_Å": 0.36, "other_bonds_since_the_reactants": "Si62–N91 formed"}, {"state": "the leaving gas", "is": "a molecule of H₂O", "lengths_Å": {"O106–H105": 0.96}, "stiff_vibrations_per_cm": [1635, 3779, 3883], "bonded_neighbours_Å": {"H105": "O106 0.96", "O106": "H108 0.96, H105 0.96"}, "bader_charges_e": {"H105": 0.61, "O106": -1.22}, "homo_lumo_gap_eV": {"r²SCAN+rVV10": 7.2, "HSE06-D3(BJ)": 7.96}}]}, "structures": {"about": "Positions in Å of the reacting groups and the atoms that hold them, with the vacuum along +z. The minima and saddles are r²SCAN+rVV10's. The slab is periodic in its plane, so two bonded atoms may be printed a cell apart.", "the path's start": "N48 7.76 2.46 11.43; Si51 3.63 2.46 11.62; N56 4.73 1.26 12.20; Si60 3.78 -0.16 12.22; Si62 6.44 1.72 12.44; N68 7.37 0.38 12.89; N91 8.93 3.29 13.87; F103 6.23 2.68 13.73; F104 5.94 -0.73 15.36; H105 5.19 -0.09 15.42; O106 4.07 0.87 15.37; H107 3.37 0.47 14.78; H108 4.41 1.62 14.86", "saddle 1": "N48 7.81 2.43 11.47; Si51 3.63 2.45 11.60; N56 4.68 1.33 12.46; Si60 3.76 -0.15 12.30; Si62 6.50 1.77 12.79; N68 7.47 0.38 12.89; N91 8.99 3.27 13.90; F103 6.33 3.29 13.39; F104 6.22 1.41 14.64; H105 5.05 2.08 15.00; O106 4.03 2.25 14.80; H107 4.13 1.84 13.79; H108 3.81 3.19 14.68", "saddle 2": "N48 7.85 2.46 11.49; Si51 3.59 2.47 11.60; N56 4.64 1.34 12.52; Si60 3.72 -0.18 12.31; Si62 6.64 1.85 12.90; N68 7.49 0.37 12.87; N91 9.02 3.20 13.93; F103 6.39 3.44 13.30; F104 6.28 1.57 14.52; H105 4.69 3.04 15.20; O106 3.78 2.84 14.96; H107 4.36 1.65 13.47; H108 3.37 3.66 14.63", "the path's end": "N48 8.09 2.53 11.42; Si51 3.59 2.44 11.64; N56 4.51 1.21 12.34; Si60 3.65 -0.23 12.30; Si62 7.35 2.25 13.10; N68 7.54 0.55 12.89; N91 8.93 2.84 13.79; F103 6.74 3.82 13.11; F104 6.38 2.01 14.44; H105 4.51 3.04 15.24; O106 3.61 3.28 15.50; H107 4.81 1.46 13.28; H108 3.31 3.94 14.85"}, "notes_on_the_results": {"doubts": ["Another proposed path, which might be lower, came to nothing in DFT. It reacted in another way first."]}, "run_times": ["r²SCAN+rVV10 relaxation in VASP, with the learned potential PET-MAD choosing the steps (103 atoms): 428 s on 16 vCPUs (AMD EPYC).", "r²SCAN+rVV10 single point in VASP, after a rough start in RPBE, 21 runs (103 to 108 atoms): 136 to 585 s each on 32 vCPUs (AMD EPYC, Intel Xeon).", "search for the lowest product with the learned potential PET-MAD and D3(BJ), 2 runs (105 to 108 atoms): 506 to 654 s each on 16 vCPUs (AMD EPYC).", "search for the step's paths with the learned potential PET-MAD and D3(BJ) (108 atoms): 7,616 s on 16 vCPUs (AMD EPYC).", "starts for a second search with the learned potential PET-MAD and D3(BJ) (108 atoms): 439 s on 8 vCPUs (AMD EPYC).", "searches for saddles and their ends with a learned potential, and not DFT (108 atoms): 214 s on one shared H100.", "r²SCAN+rVV10 relaxation in VASP, with the learned potential PET-MAD choosing the steps, 15 runs (103 to 108 atoms): 161 to 905 s each on 32 vCPUs (AMD EPYC, Intel Xeon).", "r²SCAN+rVV10 relaxation of a molecule in VASP, with the learned potential PET-MAD choosing the steps, 3 runs (2 to 3 atoms): 79 to 112 s each on 8 vCPUs (AMD EPYC).", "r²SCAN+rVV10 single point of a molecule in VASP, after a rough start in RPBE, 3 runs (2 to 3 atoms): 90 to 94 s each on 8 vCPUs (AMD EPYC).", "r²SCAN+rVV10 search for saddles and their ends in VASP, with the learned potential PET-MAD choosing the steps (108 atoms): 6,698 s on 32 vCPUs (AMD EPYC).", "first guesses at the step's saddles with the learned potential PET-MAD and D3(BJ) (105 atoms): 354 s on 16 vCPUs (AMD EPYC).", "relaxations with a learned potential, and not DFT (105 atoms): 35 s on one shared H100.", "checks of the proposed structures with the learned potential PET-MAD and D3(BJ) (105 atoms): 28 s on 8 vCPUs (AMD EPYC).", "rev-vdW-DF2 single point in VASP, after a rough start in RPBE, 7 runs (103 to 108 atoms): 86 to 115 s each on 16 vCPUs (AMD EPYC, Intel Xeon).", "RPBE single point in VASP, after a rough start in RPBE, 7 runs (103 to 108 atoms): 83 to 127 s each on 16 vCPUs (AMD EPYC, Intel Xeon).", "HSE06-D3(BJ) single point in VASP, after a rough start in RPBE, 7 runs (103 to 108 atoms): 127 to 221 s each on 32 vCPUs (AMD EPYC, Intel Xeon).", "rev-vdW-DF2 single point of a molecule in VASP, after a rough start in RPBE, 3 runs (2 to 3 atoms): 25 to 38 s each on 8 vCPUs (AMD EPYC, Intel Xeon).", "RPBE single point of a molecule in VASP, after a rough start in RPBE, 3 runs (2 to 3 atoms): 19 to 22 s each on 8 vCPUs (AMD EPYC, Intel Xeon).", "HSE06-D3(BJ) single point of a molecule in VASP, after a rough start in RPBE, 3 runs (2 to 3 atoms): 18 to 30 s each on 8 vCPUs (AMD EPYC, Intel Xeon).", "r²SCAN+rVV10 force constants by finite differences in VASP, 6 runs (103 to 108 atoms): 2,211 to 3,514 s each on 32 vCPUs (AMD EPYC, Intel Xeon).", "r²SCAN+rVV10 force constants by finite differences in VASP, 3 runs (2 to 3 atoms): 263 to 504 s each on 8 vCPUs (AMD EPYC, Intel Xeon).", "search for adsorbed complexes with the learned potential PET-MAD and D3(BJ), 3 runs (108 atoms): 793 to 1,029 s each on 16 vCPUs (AMD EPYC)."]}